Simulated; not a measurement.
{"formula": "NbFeNiRu", "space_group": "Pmmm", "property": "relaxed structure and formation energy", "method": {"name": "r²SCAN", "program": "dft", "known_error": "On magnetic metals in our tests, it missed measured formation enthalpies by 0.08 eV per atom and volumes by 2% on average. Its competing phases and elements may have used any of our builds. Put on one zero, their energies agreed within 0.13 meV per atom in nine of ten, but about one magnetic run in fifty ended in another state."}, "notes": ["A learned potential took the relaxation's first steps, and DFT finished it. No distortion of lower symmetry was looked for, except any that an order of spins or orbitals brings, so the crystal may be unstable against one.", "The hull is built from a list of measured and predicted phases of these elements, in the same method. Most of those were relaxed by a learned potential and then loosely by DFT, which in a few left the potential's cell as it was.", "In our tests the cohesive energies of 22 transition metals missed by 0.4 eV per atom on average, and a compound carries its elements' errors in proportion.", "The states at the Fermi level are averaged over about 0.1 eV.", "Our list of phases has no other structure of this formula, so none was compared.", "r²SCAN puts the magnetic metals Cr, Fe and Co too low in energy beside many of their compounds, so one that has been made can seem unstable, most of all where that element is among its competing phases. In our tests, the formation energies of CoSb, Co₂P, Zr₂Co, HfCo₂, FeGe, FeSi and Cr₃Si lay about 0.1 to 0.2 eV per atom above measured ones, but those of Pt's alloys with Cr or Fe (CrPt₃, FePt, FePt₃ and Fe₃Pt) lay about as far below.", "r²SCAN can give a metal moments that are too large, or that the real one lacks, and can choose the wrong order."], "values": {"formation_energy_eV_per_atom": -0.154, "energy_above_hull_meV_per_atom": 70, "cohesive_energy_eV_per_atom": 5.67, "band_gap_eV": 0.0, "states_at_fermi_level_per_eV_per_atom": 0.5, "unenhanced_sommerfeld_coefficient_mJ_per_K2_per_mol_of_atoms": 1.18, "density_g_per_cm3": 9.59, "volume_Å3_per_atom": 13.35, "magnetic_order": "ferromagnetic", "kind_of_order_is_decided_in_this_method": true, "net_moment_μB_per_formula_unit": 2.63, "dimensions_of_bonding": 3, "is_polar": false, "nearest_neighbours_Å": {"Fe–Ni": 2.61, "Nb–Ru": 2.61}, "neighbours": {"Nb": "4 Ru at 2.61 Å, 4 Ni at 2.67 Å and 4 Fe at 2.71 Å [cuboctahedron]", "Fe": "4 Ni at 2.61 Å, 4 Ru at 2.67 Å and 4 Nb at 2.71 Å [cuboctahedron]", "Ni": "4 Fe at 2.61 Å, 4 Nb at 2.67 Å and 4 Ru at 2.71 Å [cuboctahedron]", "Ru": "4 Nb at 2.61 Å, 4 Fe at 2.67 Å and 4 Ni at 2.71 Å [cuboctahedron]"}, "shortest_distances_of_other_pairs_Å": {"Nb–Nb": 3.63, "Fe–Fe": 3.63, "Ni–Ni": 3.63, "Ru–Ru": 3.63}, "lowest_mixture_of_other_formulas": [{"formula": "NbNi3", "space_group": "Pmmn", "share_of_atoms": 0.304, "formation_energy_eV_per_atom": -0.281, "structure_is_from": "the Materials Project"}, {"formula": "NbFeRu2", "space_group": "Fm-3m", "share_of_atoms": 0.304, "formation_energy_eV_per_atom": -0.228, "structure_is_from": "the Materials Project"}, {"formula": "Fe8Ni", "space_group": "I4/mmm", "share_of_atoms": 0.196, "formation_energy_eV_per_atom": -0.044, "structure_is_from": "Alexandria"}, {"formula": "NbRu", "space_group": "Immm", "share_of_atoms": 0.196, "formation_energy_eV_per_atom": -0.309, "structure_is_by_analogy": true}], "energy_above_that_mixture_meV_per_atom": 70}, "structure": {"cell": {"a": 3.628, "b": 3.763, "c": 3.912}, "sites": [["Nb", "1a", 0, 0, 0], ["Fe", "1g", 0, 0.5, 0.5], ["Ni", "1d", 0.5, 0, 0.5], ["Ru", "1f", 0.5, 0.5, 0]], "relaxed_in": "r²SCAN", "before_relaxation": {"source": "a calculated one from the Alexandria database", "space_group": "Pmmm", "cell": {"a": 3.737, "b": 3.798, "c": 3.813}, "sites": [["Nb", "1a", 0, 0, 0], ["Fe", "1g", 0, 0.5, 0.5], ["Ni", "1d", 0.5, 0, 0.5], ["Ru", "1f", 0.5, 0.5, 0]]}}, "notes_on_the_results": {"notes": ["The formation energy is relative to bcc Nb, ferromagnetic bcc Fe, ferromagnetic fcc Ni and hcp Ru."]}, "run_times": {"relaxation_and_ground_state": ["The learned potential PET-OMat, first guess at the structure, which DFT may not use (4 atoms): 10 s on 4 vCPUs (AMD EPYC).", "r²SCAN single point (4 atoms, 180 k-points, spin-polarised): 12 s on 4 vCPUs (AMD EPYC).", "r²SCAN relaxation, 5 runs (spin-polarised): from 10 s (4 atoms, 686 k-points, 6 steps) to 29 s (16 atoms, 180 k-points, 5 steps) on 16 vCPUs (AMD EPYC), summing to 1.8 min.", "r²SCAN single point, 15 runs (light settings): from 6 s (4 atoms, 784 k-points) to 23 s (8 atoms, 432 k-points, spin-polarised) on 4 vCPUs (AMD EPYC), summing to 3.6 min.", "r²SCAN single point, 4 runs (spin-polarised): from 14 s (8 atoms, 784 k-points) to 69 s (16 atoms, 936 k-points) on 16 vCPUs (AMD EPYC), summing to 1.9 min.", "r²SCAN single point with band energies (4 atoms, 3,744 k-points, bands at 615 k-points, spin-polarised): 20 s on 16 vCPUs (AMD EPYC).", "Together these used 80 vCPU-minutes."]}}